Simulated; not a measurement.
{"formula": "Zr4O5N2", "space_group": "P1", "property": "elastic stiffness", "method": {"name": "r²SCAN, from the stresses under strains of about 1% with the atoms relaxed, at 0 K", "program": "dft", "known_error": "In our tests of r²SCAN on semiconductors and insulators without moments, the bulk modulus was typically 6% from the measured one (167 crystals), and the shear modulus 4%, mostly too high (57)."}, "notes": ["The constants are the independent ones, in Voigt's notation, with x along a and y in the plane of a and b.", "The first three moduli are a polycrystal's, as Hill's means of Reuss's and Voigt's bounds, and they give the sound speeds and the Debye temperature. The hydrostatic bulk modulus is a single crystal's, in the limit of zero pressure. The minimum conductivity is Cahill's estimate of what vibrations alone would carry in the same solid fully disordered, at high temperature, and isn't the crystal's.", "An elastically stable crystal can still have unstable vibrations.", "The remaining notes are on the crystal's structure and ground state.", "The gap in r²SCAN is typically 20 to 30% too narrow, by our tests."], "values": {"bulk_modulus_GPa": 225, "shear_modulus_GPa": 114, "young_modulus_GPa": 292, "poisson_ratio": 0.28, "elastically_stable": true, "elastic_constants_GPa": {"C11": 353, "C12": 166, "C13": 162, "C22": 366, "C23": 142, "C33": 368, "C44": 112, "C55": 134, "C66": 133, "C14": -2.9, "C15": -3.0, "C16": -1.1, "C24": 1.7, "C25": -2.5, "C26": 27.8, "C34": -5.9, "C35": -0.1, "C36": -28.2, "C45": -28.0, "C46": 1.3, "C56": -4.2}, "density_g_per_cm3": 5.97, "hydrostatic_bulk_modulus_GPa": 225, "bulk_modulus_bounds_GPa": [225, 225], "shear_modulus_bounds_GPa": [110, 117], "universal_anisotropy_index": 0.31, "bulk_over_shear_modulus": 1.98, "young_moduli_along_x_y_z_GPa": [248, 264, 269], "linear_compressibilities_along_x_y_z_per_TPa": [1.44, 1.49, 1.51], "longitudinal_sound_speed_km_per_s": 7.94, "transverse_sound_speed_km_per_s": 4.36, "mean_sound_speed_km_per_s": 4.86, "debye_temperature_K": 633, "minimum_lattice_thermal_conductivity_W_per_m_K": 1.8}, "structure": {"cell": {"a": 8.781, "b": 8.805, "c": 8.811, "alpha": 109.35, "beta": 109.51, "gamma": 109.26}, "sites": [["Zr", "1a", 0, 0, 0], ["Zr", "1a", 0.0034, 0.2608, 0.7735], ["Zr", "1a", 0.2106, 0.2032, 0.4728], ["Zr", "1a", 0.2158, 0.4821, 0.2612], ["Zr", "1a", 0.2394, 0.0073, 0.7695], ["Zr", "1a", 0.2589, 0.7171, 0.013], ["Zr", "1a", 0.4569, 0.9554, 0.5013], ["Zr", "1a", 0.4738, 0.1744, 0.2266], ["Zr", "1a", 0.4902, 0.4745, 0.9646], ["Zr", "1a", 0.5096, 0.7127, 0.7313], ["Zr", "1a", 0.7087, 0.4233, 0.7007], ["Zr", "1a", 0.7178, 0.2209, 0.9794], ["Zr", "1a", 0.7286, 0.9477, 0.1983], ["Zr", "1a", 0.7517, 0.709, 0.5199], ["Zr", "1a", 0.9422, 0.4323, 0.476], ["Zr", "1a", 0.973, 0.7229, 0.2742], ["O", "1a", 0.0103, 0.7147, 0.5305], ["O", "1a", 0.1932, 0.7148, 0.227], ["O", "1a", 0.2148, 0.4787, 0.5098], ["O", "1a", 0.2163, 0.9736, 0.5067], ["O", "1a", 0.2334, 0.2445, 0.7408], ["O", "1a", 0.2561, 0.2546, 0.248], ["O", "1a", 0.277, 0.4797, 0.0409], ["O", "1a", 0.434, 0.9268, 0.7343], ["O", "1a", 0.4445, 0.179, 0.4624], ["O", "1a", 0.481, 0.4522, 0.7112], ["O", "1a", 0.5142, 0.9521, 0.2761], ["O", "1a", 0.7191, 0.1865, 0.2196], ["O", "1a", 0.721, 0.7149, 0.2664], ["O", "1a", 0.7349, 0.9749, 0.9636], ["O", "1a", 0.7597, 0.5055, 0.9877], ["O", "1a", 0.7743, 0.7186, 0.7745], ["O", "1a", 0.9422, 0.1786, 0.4828], ["O", "1a", 0.9555, 0.4596, 0.2408], ["O", "1a", 0.9666, 0.9844, 0.7248], ["O", "1a", 0.9919, 0.2427, 0.0052], ["N", "1a", 0.0038, 0.4976, 0.7626], ["N", "1a", 0.2172, 0.9348, 0.9803], ["N", "1a", 0.4711, 0.7158, 0.9587], ["N", "1a", 0.4882, 0.2475, 0.0077], ["N", "1a", 0.4983, 0.7116, 0.4757], ["N", "1a", 0.6956, 0.4426, 0.4579], ["N", "1a", 0.7144, 0.1842, 0.7177], ["N", "1a", 0.9818, 0.9486, 0.2128]], "relaxed_in": "r²SCAN", "starting_structure": "a calculated one from the Alexandria database"}, "ground_state": {"method": "r²SCAN", "program": "dft", "energy_above_hull_meV_per_atom": 7, "magnetic_order": "none"}, "notes_on_the_results": {"notes": ["The remaining notes are on the crystal's structure and ground state.", "Another structure of this formula, one from the Materials Project in space group I4cm, lies 6 meV per atom below the crystal."]}, "run_times": {"this_property": ["r²SCAN relaxation in a fixed cell for the elastic constants, 13 runs (44 atoms, 48 k-points): from 43 s (1 step) to 1.7 min (5 steps) on 16 vCPUs (AMD EPYC), summing to 18 min."]}}